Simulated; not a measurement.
{"formula": "Rb2GdDyO4", "space_group": "P-3m1", "property": "magnetic ground state among collinear orders", "method": {"name": "r²SCAN", "program": "our DFT code", "known_error": "On compounds whose moments are Gd's in our tests, it told rightly whether a magnet has a net moment or is an antiferromagnet in 74 of 88, and gave a net moment to 14 of the 68 antiferromagnets. Its competing phases and elements may have used any of our builds. Put on one zero, their energies agreed within 0.13 meV per atom in nine of ten, but about one magnetic run in fifty ended in another state."}, "notes": ["The moments are spins alone, and a site's is that within a sphere whose radius is about 0.4 of its atom's shortest bond.", "Dy is calculated as trivalent, with its 4f electrons held in the core, so their moment and levels are left out. Its PAW file is pslibrary's, regenerated with an added f projector that was set by agreement with VASP.", "The gap in r²SCAN is usually too narrow, but the 4f levels that are left out, above all Pr's and Tb's, can really lie inside a wide gap, and make the real one narrower still.", "The nearest spins form triangles, whose three spins can't all be opposed. So a non-collinear order, which this search leaves out, may be lower."], "caution": "Some of these results are doubtful; see the notes after them.", "values": {"magnetic_order_without_the_4f_moments_of_Dy": "antiferromagnetic", "kind_of_order_is_decided_in_this_method": true, "net_moment_without_the_4f_moments_of_Dy_μB_per_formula_unit": 0.0, "site_moments_without_the_4f_moments_of_Dy_μB": {"Gd": [6.86, -6.86]}, "list_of_orders": [{"order": "the ground state's order (spins opposed in 2/3 of the Gd–Gd pairs at 3.51 Å, 2/3 at 6.07 Å and all at 13.02 Å)", "energy_meV_per_magnetic_atom": -4.4}, {"order": "spins opposed in 2/3 of the Gd–Gd pairs at 3.51 Å, 2/3 at 6.07 Å and none at 13.02 Å", "energy_meV_per_magnetic_atom": -4.4}, {"order": "spins opposed in 2/3 of the Gd–Gd pairs at 3.51 Å, 1/3 at 6.07 Å and none at 13.02 Å", "energy_meV_per_magnetic_atom": -4.3}, {"order": "spins opposed in 1/3 of the Gd–Gd pairs at 3.51 Å, 2/3 at 6.07 Å and none at 13.02 Å", "energy_meV_per_magnetic_atom": -2.2}, {"order": "parallel spins", "energy_meV_per_magnetic_atom": 0}]}, "structure": {"cell": {"a": 3.507, "c": 13.025}, "sites": [["Rb", "2d", "1/3", "2/3", 0.2514], ["Gd", "1a", 0, 0, 0], ["Dy", "1b", 0, 0, 0.5], ["O", "2d", "1/3", "2/3", 0.587], ["O", "2d", "1/3", "2/3", 0.9098]], "relaxed_in": "r²SCAN", "starting_structure": "a calculated one from the Open Quantum Materials Database"}, "ground_state": {"method": "r²SCAN", "program": "our DFT code", "energy_above_hull_meV_per_atom": 2}, "notes_on_the_results": {"notes": ["By their coarse meshes of k-points, the list's energies can be several meV off.", "Spins are opposed in 2/3 of the Gd–Gd pairs at 3.51 Å. The spins form alternating (011) layers, 3.0 Å apart.", "This is the lowest state found from six collinear starts. The list's distances and energies, per Gd, are from rougher runs with fewer k-points, on the structure relaxed from parallel spins. With the full k-points, and relaxed only where that promised a gain, this state lies 4.4 meV per Gd below parallel spins. Relaxing this order promised next to no gain, so its structure is the one to which the parallel start relaxed. The list leaves out further states, from 0.0 up."]}}